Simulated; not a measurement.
{"material": "ErSi on AlGaN₂(10-10)", "family": "contacts to nitride semiconductors", "design": {"semiconductor": "AlGaN2", "face": "(10-10)", "contact": "ErSi"}, "name": "ErSi on AlGaN₂(10-10)", "semiconductor": "AlGaN2", "semiconductor_face": "(10-10)", "contact": "ErSi", "contact_structure": "CrB type", "contact_space_group": "Cmcm", "spin": "none, so any magnetic order is left out", "terminating_element": null, "segregated_element": null, "method": "Periodic cells of alternating semiconductor and contact, each with two interfaces and its own orientation of the contact, which takes the strain. The learned potential PET-MAD chose each cell's endings and arrangement. Our DFT code then relaxed all but the semiconductor's middle in r²SCAN (with that build's own PAW datasets, at 510 eV). That build's own runs of the bulk crystals set its energies and levels against tables of the crystals' lattices, energies of formation and HSE06 band edges. A barrier joins r²SCAN's Fermi level to the bulk's HSE06 band edges through the electrostatic potential in that middle, with spin–orbit coupling in the valence edge. It is the named face's, and the interface energy is the mean of that face's and the opposite one's. The interface energy is against the bulk semiconductor and the strained contact, whose strain energy is the learned potential's, at the chemical potentials given, which are in the middle of any range that is left free, and against the pure element for any added atoms. That with no reservoir has each cell at the potentials that favour it least, of those that the two crystals allow with the difference between the two mixed elements held as given. A relaxation has settled once its forces are under 0.12 eV/Å and the next step promises under 0.03 eV, or once they are under 0.35 eV/Å and two steps have gained under 0.03 eV.", "check_against_measurements": {"summary": "This method failed its comparison with measurements on such contacts. Against published electron barriers of 13 contacts on GaN and AlN, it was 1.16 eV off (root mean square), though studies of n-type and p-type layers differ by more than that among themselves. Within one study, the difference between two contacts was 1.00 eV off, which is worse than the 0.42 eV of predicting none. AlGaN₂, BN, most compounds and interface energies are unchecked. That comparison came before the search was made to favour stoichiometric faces, and a rerun of most of its cases was still worse than predicting none. The calculated gaps of GaN and AlN are 3.15 and 5.61 eV, against a measured 3.43 (Liu et al., MRS Proceedings) and 6.02 (Physical Review B 82, 075208, 2010). So these values are this method's, and aren't known to be a real contact's.", "properties": {}}, "notes": ["this face is nonpolar, but the ordered crystal's two sides differ, so the barrier is one side's, and is rough, as the potential's slope in the semiconductor's middle is followed in a straight line to the face", "the 4f electrons of Er are held in the core, as for a trivalent atom", "every interface is clean and at 0 K; the search lets the outer 3 to 4 Å of each crystal mix, which for a reactive metal can take up most or all of the contact, as that may be only 11 Å thick", "the search is short and can miss the lowest arrangement, and the barriers have no image lowering or band bending", "the k-mesh is shifted to leave out the zone's centre, so states at a band's very edge aren't sampled; a negative barrier means that the Fermi level lies in the band, and its size is rough", "VASP supplied the band edges' small steps from the k-mesh to the true extrema, and the spin–orbit shift", "the learned potential was given Y in place of Er", "the two mixed elements' chemical potentials differ as the energies of formation of AlN and GaN do, or as nearly as the contact allows", "in choosing the cells, any more or less N than a stoichiometric face has was priced at whichever end of the semiconductor's range of chemical potentials favours it least", "AlGaN₂ is an ordered crystal, which stands for the alloy with equal parts"], "caution": "Some of these results are doubtful; see the notes after them.", "electron_barrier_eV": 1.62, "hole_barrier_eV": 2.56, "hse06_band_gap_eV": 4.18, "interface_energy_J_per_m2": 0.64, "interface_energy_with_no_reservoir_J_per_m2": 1.05, "values_are": "means over the cells", "cells_without_a_result": 0, "barrier_standard_error_eV": 0.19, "barrier_standard_error_is": "from the 0.27 eV by which such a contact's cells usually scatter", "chemical_potentials_against_the_elements_eV": {"Al": -2.6, "Ga": -0.65, "N": -0.65, "Er": -0.88, "Si": -0.88}, "cells": [{"contact_face": "(001)", "contact_strains_percent": [-0.6, -1.9], "area_angstrom2": 64.1, "formula": "Al36Er21Ga36N74Si21", "electron_barrier_eV": 1.57, "hole_barrier_eV": 2.61, "interface_energy_J_per_m2": 0.89, "rough_electron_barrier_at_the_opposite_face_eV": 1.5, "k_mesh": [4, 4, 1], "largest_force_eV_per_angstrom": 0.078, "relaxation_settled": true, "thickest_mixed_layer_angstrom": 0.0, "contact_atoms": 42, "contact_atoms_over_3.6_angstrom_from_the_semiconductors": 27, "structure_from_the_learned_potential": {"lattice_angstrom": [[6.291, 5.098, 0.0], [-6.291, 5.098, 0.0], [0.542, 2.57, 39.083]], "species": ["Er", "Si", "Si", "Si", "Er", "Er", "Si", "Si", "Si", "Er", "Er", "Er", "N", "N", "N", "N", "N", "N", "Al", "Al", "Al", "Al", "Ga", "N", "N", "N", "N", "Ga", "Ga", "Ga", "N", "Al", "Al", "Al", "Al", "N", "N", "N", "N", "N", "N", "N", "Ga", "Ga", "Ga", "Ga", "Al", "N", "Al", "N", "Al", "N", "Al", "N", "Ga", "N", "Ga", "N", "Ga", "N", "Ga", "N", "Al", "N", "Al", "N", "Al", "N", "Al", "N", "Ga", "N", "Ga", "N", "Ga", "N", "Ga", "N", "Al", "N", "Al", "N", "Al", "N", "Al", "N", "Ga", "N", "Ga", "N", "Ga", "N", "Ga", "N", "Al", "N", "Al", "N", "Al", "N", "Al", "N", "Ga", "N", "Ga", "N", "Ga", "N", "Ga", "N", "Al", "N", "Al", "N", "Al", "N", "Al", "N", "Ga", "N", "Ga", "N", "Ga", "N", "Ga", "N", "Al", "Al", "Al", "Al", "N", "N", "N", "N", "N", "Ga", "N", "N", "N", "Ga", "Ga", "Ga", "Al", "Al", "Al", "N", "Al", "N", "N", "N", "N", "N", "N", "N", "Ga", "Ga", "Ga", "Ga", "Er", "Er", "Er", "Si", "Si", "Si", "Si", "Si", "Si", "Er", "Er", "Er", "Er", "Er", "Er", "Si", "Si", "Si", "Er", "Er", "Er", "Si", "Si", "Si", "Er", "Er", "Er", "Si", "Si", "Si"], "cartesian_positions_angstrom": [[1.554, 4.768, -15.833], [1.562, 1.939, -15.788], [3.555, 7.046, -15.599], [-0.446, 7.047, -15.593], [-2.609, 4.857, -15.585], [5.727, 4.862, -15.58], [-4.733, 5.627, -13.902], [3.368, 5.472, -13.864], [-0.261, 5.472, -13.859], [-2.362, 7.67, -13.381], [-0.846, 2.57, -13.352], [1.555, 7.71, -13.25], [-3.23, 5.609, -13.147], [0.056, 0.52, -13.144], [-3.173, 3.157, -11.458], [0.035, 8.259, -11.45], [3.182, 3.217, -11.361], [-0.039, 3.218, -11.356], [-3.152, 5.049, -11.341], [0.003, 10.148, -11.338], [3.168, 5.088, -11.295], [-0.026, 5.088, -11.294], [1.572, 2.535, -10.514], [1.571, 5.683, -10.471], [-4.719, 5.659, -10.447], [-1.594, 5.678, -10.441], [4.734, 5.679, -10.441], [-1.528, 7.647, -10.427], [-1.617, 2.55, -10.418], [1.576, 7.648, -10.373], [1.572, 3.193, -8.67], [1.573, 5.079, -8.616], [-4.718, 5.117, -8.614], [4.728, 5.1, -8.605], [-1.584, 5.102, -8.605], [-1.558, 8.304, -8.63], [-1.589, 3.208, -8.625], [1.574, 8.314, -8.605], [3.142, 5.672, -7.728], [0.002, 5.672, -7.728], [0.0, 0.584, -7.716], [-3.147, 5.682, -7.716], [-3.151, 7.645, -7.728], [0.006, 2.547, -7.727], [-0.001, 7.637, -7.697], [3.146, 7.636, -7.694], [0.001, 5.102, -5.893], [0.0, 3.21, -5.916], [-3.146, 5.11, -5.892], [-3.146, 3.214, -5.901], [3.146, 5.102, -5.893], [3.145, 3.21, -5.916], [0.002, 0.012, -5.892], [-0.0, 8.311, -5.903], [-1.573, 2.55, -4.994], [4.718, 5.681, -4.994], [1.573, 7.647, -4.994], [1.573, 5.681, -4.994], [1.573, 2.55, -4.994], [-4.718, 5.681, -4.994], [-1.573, 7.647, -4.994], [-1.573, 5.681, -4.994], [1.573, 5.109, -3.178], [1.573, 3.217, -3.178], [-1.573, 5.109, -3.178], [-1.573, 3.217, -3.178], [4.718, 5.109, -3.178], [-1.573, 8.314, -3.178], [-4.718, 5.109, -3.178], [1.573, 8.314, -3.178], [0.0, 2.55, -2.27], [0.0, 0.584, -2.27], [-3.145, 2.55, -2.27], [3.145, 5.681, -2.27], [3.145, 2.55, -2.27], [-3.145, 5.681, -2.27], [0.0, 7.647, -2.27], [0.0, 5.681, -2.27], [3.145, 5.109, -0.454], [3.145, 3.217, -0.454], [0.0, 5.109, -0.454], [0.0, 3.217, -0.454], [0.0, 0.012, -0.454], [0.0, 8.314, -0.454], [-3.145, 5.109, -0.454], [-3.145, 3.217, -0.454], [1.573, 2.55, 0.454], [-4.718, 5.681, 0.454], [-1.573, 2.55, 0.454], [4.718, 5.681, 0.454], [-1.573, 7.647, 0.454], [-1.573, 5.681, 0.454], [1.573, 7.647, 0.454], [1.573, 5.681, 0.454], [4.718, 5.109, 2.27], [-1.573, 8.314, 2.27], [1.573, 5.109, 2.27], [1.573, 3.217, 2.27], [-4.718, 5.109, 2.27], [1.573, 8.314, 2.27], [-1.573, 5.109, 2.27], [-1.573, 3.217, 2.27], [3.145, 2.55, 3.178], [-3.145, 5.681, 3.178], [0.0, 2.55, 3.178], [0.0, 0.584, 3.178], [0.0, 7.647, 3.178], [0.0, 5.681, 3.178], [-3.145, 2.55, 3.178], [3.145, 5.681, 3.178], [0.0, 0.012, 4.994], [0.0, 8.314, 4.994], [3.145, 5.109, 4.994], [3.145, 3.217, 4.994], [-3.145, 5.109, 4.994], [-3.145, 3.217, 4.994], [0.0, 5.109, 4.994], [0.0, 3.217, 4.994], [-1.575, 7.651, 5.89], [-1.575, 5.685, 5.895], [1.574, 2.551, 5.9], [-4.718, 5.686, 5.91], [1.575, 7.651, 5.89], [1.574, 5.685, 5.895], [-1.573, 2.551, 5.9], [4.717, 5.686, 5.91], [1.58, 5.105, 7.685], [-1.579, 5.105, 7.685], [4.717, 5.115, 7.717], [-4.716, 5.116, 7.718], [-1.579, 8.32, 7.718], [1.58, 8.32, 7.718], [1.575, 3.21, 7.747], [-1.574, 3.21, 7.748], [-0.0, 5.692, 8.558], [0.001, 7.661, 8.589], [-3.128, 5.682, 8.621], [3.129, 5.682, 8.621], [0.0, 0.582, 8.637], [-3.131, 7.644, 8.631], [3.132, 7.644, 8.631], [0.001, 2.531, 8.632], [0.001, 5.121, 10.316], [-3.104, 5.117, 10.422], [3.106, 5.117, 10.421], [0.001, 8.314, 10.418], [0.001, 10.212, 10.458], [3.181, 3.217, 10.498], [-3.18, 3.217, 10.499], [0.001, 3.228, 10.512], [4.685, 5.7, 11.296], [-4.685, 5.7, 11.297], [1.514, 5.668, 11.342], [-1.513, 5.668, 11.344], [1.529, 7.601, 11.364], [-1.527, 7.601, 11.365], [1.595, 2.552, 11.383], [-1.592, 2.551, 11.382], [0.001, 5.123, 13.194], [-4.174, 5.159, 13.429], [4.182, 5.16, 13.43], [0.002, 8.13, 13.602], [2.093, 2.97, 13.811], [-2.083, 2.965, 13.81], [0.001, 9.588, 15.521], [2.061, 4.52, 15.569], [-2.053, 4.521, 15.563], [2.082, 7.383, 15.598], [-2.077, 7.383, 15.601], [0.007, 2.277, 15.661], [0.005, 5.163, 17.574], [4.193, 5.15, 17.547], [-4.186, 5.149, 17.539], [0.001, 8.059, 17.542], [-2.096, 2.958, 17.552], [2.107, 2.959, 17.565], [0.006, 2.271, 19.487], [-2.093, 7.37, 19.487], [2.098, 7.368, 19.473], [0.007, 9.57, 19.47], [-2.103, 4.472, 19.481], [2.104, 4.475, 19.51], [-0.033, 5.146, 21.425], [4.24, 5.148, 21.425], [-4.194, 5.164, 21.41], [-0.004, 8.059, 21.408], [-2.087, 2.96, 21.412], [2.104, 2.94, 21.437]]}, "structure_relaxed_in_r2scan": {"lattice_angstrom": [[6.291, 5.098, 0.0], [-6.291, 5.098, 0.0], [0.531, 2.434, 38.788]], "species": ["Er", "Si", "Si", "Si", "Er", "Er", "Si", "Si", "Si", "Er", "Er", "Er", "N", "N", "N", "N", "N", "N", "Al", "Al", "Al", "Al", "Ga", "N", "N", "N", "N", "Ga", "Ga", "Ga", "N", "Al", "Al", "Al", "Al", "N", "N", "N", "N", "N", "N", "N", "Ga", "Ga", "Ga", "Ga", "Al", "N", "Al", "N", "Al", "N", "Al", "N", "Ga", "N", "Ga", "N", "Ga", "N", "Ga", "N", "Al", "N", "Al", "N", "Al", "N", "Al", "N", "Ga", "N", "Ga", "N", "Ga", "N", "Ga", "N", "Al", "N", "Al", "N", "Al", "N", "Al", "N", "Ga", "N", "Ga", "N", "Ga", "N", "Ga", "N", "Al", "N", "Al", "N", "Al", "N", "Al", "N", "Ga", "N", "Ga", "N", "Ga", "N", "Ga", "N", "Al", "N", "Al", "N", "Al", "N", "Al", "N", "Ga", "N", "Ga", "N", "Ga", "N", "Ga", "N", "Al", "Al", "Al", "Al", "N", "N", "N", "N", "N", "Ga", "N", "N", "N", "Ga", "Ga", "Ga", "Al", "Al", "Al", "N", "Al", "N", "N", "N", "N", "N", "N", "N", "Ga", "Ga", "Ga", "Ga", "Er", "Er", "Er", "Si", "Si", "Si", "Si", "Si", "Si", "Er", "Er", "Er", "Er", "Er", "Er", "Si", "Si", "Si", "Er", "Er", "Er", "Si", "Si", "Si", "Er", "Er", "Er", "Si", "Si", "Si"], "cartesian_positions_angstrom": [[1.561, 4.89, -15.743], [1.566, 2.097, -15.653], [3.604, 7.118, -15.539], [-0.476, 7.118, -15.539], [-2.574, 4.928, -15.514], [5.702, 4.926, -15.511], [-4.728, 5.639, -13.912], [3.365, 5.544, -13.796], [-0.241, 5.552, -13.793], [-2.479, 7.694, -13.427], [-0.693, 2.601, -13.42], [1.566, 7.783, -13.273], [-3.234, 5.618, -13.126], [0.068, 0.528, -13.124], [-3.193, 3.178, -11.428], [0.05, 8.278, -11.424], [3.182, 3.224, -11.36], [-0.039, 3.225, -11.358], [-3.151, 5.059, -11.333], [0.001, 10.158, -11.332], [3.168, 5.092, -11.293], [-0.026, 5.093, -11.292], [1.572, 2.541, -10.519], [1.571, 5.683, -10.453], [-4.72, 5.675, -10.434], [-1.59, 5.684, -10.426], [4.731, 5.683, -10.426], [-1.523, 7.652, -10.452], [-1.624, 2.554, -10.449], [1.573, 7.655, -10.378], [1.572, 3.198, -8.661], [1.572, 5.084, -8.621], [-4.719, 5.121, -8.617], [4.726, 5.102, -8.611], [-1.582, 5.103, -8.611], [-1.559, 8.306, -8.629], [-1.588, 3.209, -8.627], [1.573, 8.317, -8.59], [3.142, 5.675, -7.72], [0.002, 5.676, -7.721], [-0.001, 0.587, -7.71], [-3.146, 5.685, -7.71], [-3.148, 7.646, -7.735], [0.002, 2.549, -7.735], [-0.004, 7.64, -7.702], [3.148, 7.64, -7.701], [0.0, 5.102, -5.899], [0.0, 3.21, -5.912], [-3.146, 5.109, -5.897], [-3.145, 3.214, -5.895], [3.145, 5.102, -5.899], [3.145, 3.209, -5.912], [0.001, 0.012, -5.897], [-0.001, 8.311, -5.896], [-1.573, 2.55, -4.994], [4.718, 5.681, -4.994], [1.573, 7.647, -4.994], [1.573, 5.681, -4.994], [1.573, 2.55, -4.994], [-4.718, 5.681, -4.994], [-1.573, 7.647, -4.994], [-1.573, 5.681, -4.994], [1.573, 5.109, -3.178], [1.573, 3.217, -3.178], [-1.573, 5.109, -3.178], [-1.573, 3.217, -3.178], [4.718, 5.109, -3.178], [-1.573, 8.314, -3.178], [-4.718, 5.109, -3.178], [1.573, 8.314, -3.178], [0.0, 2.55, -2.27], [0.0, 0.584, -2.27], [-3.145, 2.55, -2.27], [3.145, 5.681, -2.27], [3.145, 2.55, -2.27], [-3.145, 5.681, -2.27], [0.0, 7.647, -2.27], [0.0, 5.681, -2.27], [3.145, 5.109, -0.454], [3.145, 3.217, -0.454], [0.0, 5.109, -0.454], [0.0, 3.217, -0.454], [0.0, 0.012, -0.454], [0.0, 8.314, -0.454], [-3.145, 5.109, -0.454], [-3.145, 3.217, -0.454], [1.573, 2.55, 0.454], [-4.718, 5.681, 0.454], [-1.573, 2.55, 0.454], [4.718, 5.681, 0.454], [-1.573, 7.647, 0.454], [-1.573, 5.681, 0.454], [1.573, 7.647, 0.454], [1.573, 5.681, 0.454], [4.718, 5.109, 2.27], [-1.573, 8.314, 2.27], [1.573, 5.109, 2.27], [1.573, 3.217, 2.27], [-4.718, 5.109, 2.27], [1.573, 8.314, 2.27], [-1.573, 5.109, 2.27], [-1.573, 3.217, 2.27], [3.145, 2.55, 3.178], [-3.145, 5.681, 3.178], [0.0, 2.55, 3.178], [0.0, 0.584, 3.178], [0.0, 7.647, 3.178], [0.0, 5.681, 3.178], [-3.145, 2.55, 3.178], [3.145, 5.681, 3.178], [0.0, 0.012, 4.994], [0.0, 8.314, 4.994], [3.145, 5.109, 4.994], [3.145, 3.217, 4.994], [-3.145, 5.109, 4.994], [-3.145, 3.217, 4.994], [0.0, 5.109, 4.994], [0.0, 3.217, 4.994], [-1.576, 7.651, 5.898], [-1.575, 5.687, 5.886], [1.573, 2.551, 5.911], [-4.718, 5.689, 5.903], [1.576, 7.652, 5.898], [1.576, 5.687, 5.886], [-1.573, 2.551, 5.911], [4.718, 5.689, 5.903], [1.582, 5.109, 7.688], [-1.58, 5.109, 7.689], [4.717, 5.121, 7.724], [-4.716, 5.121, 7.724], [-1.581, 8.324, 7.71], [1.582, 8.324, 7.71], [1.576, 3.213, 7.747], [-1.574, 3.213, 7.747], [0.002, 5.698, 8.542], [0.001, 7.666, 8.593], [-3.129, 5.689, 8.613], [3.13, 5.689, 8.613], [0.001, 0.592, 8.629], [-3.128, 7.649, 8.649], [3.129, 7.65, 8.649], [0.0, 2.537, 8.654], [0.004, 5.132, 10.313], [-3.102, 5.128, 10.434], [3.104, 5.128, 10.434], [0.001, 8.327, 10.393], [0.002, 10.22, 10.47], [3.185, 3.225, 10.493], [-3.184, 3.225, 10.493], [0.001, 3.236, 10.512], [4.684, 5.706, 11.29], [-4.681, 5.706, 11.292], [1.508, 5.684, 11.326], [-1.503, 5.685, 11.318], [1.514, 7.616, 11.384], [-1.512, 7.616, 11.385], [1.601, 2.557, 11.402], [-1.6, 2.559, 11.403], [-0.019, 5.124, 13.172], [-4.205, 5.144, 13.433], [4.202, 5.149, 13.426], [0.002, 8.102, 13.561], [2.1, 2.943, 13.772], [-2.112, 2.941, 13.772], [-0.002, 9.598, 15.435], [2.053, 4.539, 15.506], [-2.057, 4.546, 15.487], [2.07, 7.381, 15.571], [-2.08, 7.383, 15.554], [0.0, 2.285, 15.601], [-0.004, 5.161, 17.468], [4.193, 5.151, 17.44], [-4.196, 5.153, 17.458], [-0.008, 8.039, 17.459], [-2.105, 2.955, 17.453], [2.102, 2.961, 17.458], [0.007, 2.291, 19.359], [-2.106, 7.39, 19.354], [2.089, 7.396, 19.312], [-0.005, 9.605, 19.358], [-2.099, 4.506, 19.368], [2.095, 4.502, 19.364], [-0.017, 5.11, 21.279], [4.208, 5.113, 21.261], [-4.199, 5.146, 21.252], [-0.012, 8.002, 21.237], [-2.097, 2.906, 21.234], [2.097, 2.941, 21.255]]}}, {"contact_face": "(010)", "contact_strains_percent": [6.3, -5.8], "area_angstrom2": 64.1, "formula": "Al36Er21Ga36N76Si18", "electron_barrier_eV": 1.67, "hole_barrier_eV": 2.51, "interface_energy_J_per_m2": 0.39, "rough_electron_barrier_at_the_opposite_face_eV": 1.4, "k_mesh": [4, 4, 1], "largest_force_eV_per_angstrom": 0.116, "relaxation_settled": true, "thickest_mixed_layer_angstrom": 2.2, "contact_atoms": 39, "contact_atoms_over_3.6_angstrom_from_the_semiconductors": 19, "structure_from_the_learned_potential": {"lattice_angstrom": [[3.145, 5.098, 0.0], [-9.436, 5.098, 0.0], [-2.187, 0.21, 38.941]], "species": ["Er", "Er", "Er", "Er", "Ga", "Ga", "Er", "Si", "Si", "Er", "N", "Er", "N", "Er", "N", "N", "N", "N", "N", "Al", "Al", "N", "Al", "Al", "Ga", "N", "N", "N", "Ga", "Ga", "N", "Ga", "N", "Al", "Al", "Al", "N", "N", "N", "Al", "N", "N", "N", "N", "Ga", "Ga", "Ga", "Ga", "Al", "N", "Al", "N", "Al", "N", "Al", "N", "Ga", "N", "Ga", "N", "Ga", "N", "Ga", "N", "Al", "N", "Al", "N", "Al", "N", "Al", "N", "Ga", "N", "Ga", "N", "Ga", "N", "Ga", "N", "Al", "N", "Al", "N", "Al", "N", "Al", "N", "Ga", "N", "Ga", "N", "Ga", "N", "Ga", "N", "Al", "N", "Al", "N", "Al", "N", "Al", "N", "Ga", "N", "Ga", "N", "Ga", "N", "Ga", "N", "Al", "N", "Al", "N", "Al", "N", "Al", "N", "Ga", "N", "Ga", "N", "Ga", "N", "Ga", "N", "Al", "Al", "Al", "Al", "N", "N", "N", "N", "N", "Ga", "N", "Ga", "N", "Ga", "Ga", "N", "Al", "Al", "Al", "N", "N", "N", "N", "Al", "Ga", "N", "N", "Ga", "N", "N", "Er", "Er", "Er", "Er", "Er", "Si", "Si", "Si", "Si", "Si", "Si", "Si", "Si", "Er", "Er", "Er", "Er", "Er", "Er", "Er", "Er", "Si", "Si", "Si", "Si", "Si", "Si", "Si", "Si"], "cartesian_positions_angstrom": [[-2.863, 7.267, -17.031], [-7.013, 5.95, -16.934], [-2.319, 3.218, -16.87], [1.708, 4.599, -16.878], [0.134, 2.282, -15.412], [-4.794, 8.29, -15.258], [-4.751, 5.382, -14.487], [1.369, 5.598, -14.134], [-8.226, 5.329, -14.099], [-7.099, 7.993, -13.348], [-6.726, 5.664, -13.244], [-1.469, 3.669, -13.21], [-3.037, 5.376, -13.184], [-1.71, 7.156, -13.173], [-0.286, 0.265, -13.128], [-0.019, 5.574, -13.099], [-3.051, 8.246, -11.484], [-3.113, 3.152, -11.452], [0.008, 3.243, -11.44], [-6.372, 5.036, -11.423], [-3.224, 5.053, -11.319], [-6.317, 8.294, -11.302], [0.075, 5.144, -11.24], [-6.328, 10.165, -11.249], [-4.68, 7.628, -10.555], [-4.785, 5.654, -10.504], [-1.588, 5.688, -10.47], [-7.889, 5.657, -10.447], [-1.551, 2.544, -10.424], [-7.895, 7.618, -10.409], [1.594, 5.7, -10.356], [-1.554, 7.685, -10.376], [-4.702, 8.276, -8.686], [-4.74, 5.126, -8.637], [-7.864, 5.073, -8.622], [-1.577, 5.109, -8.613], [-1.565, 3.219, -8.63], [1.555, 3.201, -8.617], [-4.705, 3.23, -8.604], [1.575, 5.092, -8.562], [-3.155, 5.684, -7.738], [-6.301, 5.674, -7.726], [-0.009, 5.685, -7.711], [0.009, 0.567, -7.703], [-6.279, 7.639, -7.739], [-3.154, 7.648, -7.72], [-3.135, 2.552, -7.702], [-0.001, 2.532, -7.698], [-3.148, 5.111, -5.9], [-3.143, 3.217, -5.903], [-0.003, 5.106, -5.888], [-0.002, 3.213, -5.902], [-6.291, 5.108, -5.898], [-3.146, 8.309, -5.911], [0.005, -0.002, -5.886], [-6.288, 8.3, -5.92], [-4.718, 2.55, -4.994], [-1.573, 5.681, -4.994], [-1.573, 2.55, -4.994], [1.573, 5.681, -4.994], [-4.718, 7.647, -4.994], [-4.718, 5.681, -4.994], [1.573, 2.55, -4.994], [-7.864, 5.681, -4.994], [-1.573, 5.109, -3.178], [-1.573, 3.217, -3.178], [1.573, 5.109, -3.178], [1.573, 3.217, -3.178], [-4.718, 5.109, -3.178], [-4.718, 3.217, -3.178], [-7.864, 5.109, -3.178], [-4.718, 8.314, -3.178], [-3.145, 2.55, -2.27], [0.0, 5.681, -2.27], [0.0, 2.55, -2.27], [0.0, 0.584, -2.27], [-3.145, 7.647, -2.27], [-3.145, 5.681, -2.27], [-6.291, 7.647, -2.27], [-6.291, 5.681, -2.27], [0.0, 5.109, -0.454], [0.0, 3.217, -0.454], [0.0, 0.012, -0.454], [-6.291, 8.314, -0.454], [-3.145, 5.109, -0.454], [-3.145, 3.217, -0.454], [-6.291, 5.109, -0.454], [-3.145, 8.314, -0.454], [-1.573, 2.55, 0.454], [1.573, 5.681, 0.454], [1.573, 2.55, 0.454], [-7.864, 5.681, 0.454], [-4.718, 2.55, 0.454], [-1.573, 5.681, 0.454], [-4.718, 7.647, 0.454], [-4.718, 5.681, 0.454], [1.573, 5.109, 2.27], [1.573, 3.217, 2.27], [-7.864, 5.109, 2.27], [-4.718, 8.314, 2.27], [-1.573, 5.109, 2.27], [-1.573, 3.217, 2.27], [-4.718, 5.109, 2.27], [-4.718, 3.217, 2.27], [0.0, 2.55, 3.178], [0.0, 0.584, 3.178], [-6.291, 7.647, 3.178], [-6.291, 5.681, 3.178], [-3.145, 2.55, 3.178], [0.0, 5.681, 3.178], [-3.145, 7.647, 3.178], [-3.145, 5.681, 3.178], [0.0, 0.012, 4.994], [-6.291, 8.314, 4.994], [-6.291, 5.109, 4.994], [-3.145, 8.314, 4.994], [0.0, 5.109, 4.994], [0.0, 3.217, 4.994], [-3.145, 5.109, 4.994], [-3.145, 3.217, 4.994], [1.57, 2.559, 5.894], [-7.866, 5.693, 5.899], [-4.719, 7.647, 5.877], [-4.716, 5.684, 5.897], [-1.572, 2.551, 5.895], [1.569, 5.682, 5.921], [-4.715, 2.548, 5.898], [-1.57, 5.683, 5.918], [-4.704, 5.095, 7.684], [-7.874, 5.118, 7.689], [-1.559, 5.11, 7.726], [1.559, 5.114, 7.734], [-4.721, 8.323, 7.699], [-1.571, 3.215, 7.724], [1.565, 3.215, 7.735], [-4.712, 3.204, 7.742], [-6.278, 5.695, 8.573], [-6.279, 7.653, 8.578], [-3.151, 5.684, 8.614], [-3.164, 7.631, 8.59], [-0.0, 0.586, 8.637], [-0.019, 2.563, 8.636], [-3.123, 2.542, 8.652], [-0.006, 5.679, 8.69], [-6.299, 5.064, 10.315], [-3.11, 5.103, 10.4], [-6.302, 10.196, 10.43], [-3.311, 8.304, 10.41], [-3.017, 3.241, 10.442], [0.079, 3.252, 10.479], [-6.295, 8.282, 10.495], [0.031, 5.168, 10.545], [-7.86, 7.468, 11.167], [-7.816, 5.6, 11.277], [-4.751, 5.555, 11.403], [-4.777, 7.562, 11.406], [1.634, 5.63, 11.45], [-1.646, 5.581, 11.493], [-4.712, 2.757, 11.607], [-1.423, 2.769, 11.974], [2.044, 4.411, 13.299], [-6.705, 5.292, 13.327], [-3.006, 5.718, 13.483], [-5.059, 7.832, 14.025], [0.388, 1.533, 14.416], [-4.412, 3.358, 14.431], [-0.479, 4.705, 14.571], [-5.465, 9.578, 15.653], [-4.863, 5.26, 15.843], [-0.947, 6.614, 15.933], [0.009, 3.047, 16.16], [-6.966, 6.96, 16.501], [-3.319, 7.944, 16.557], [1.558, 5.582, 16.641], [-2.496, 4.093, 16.651], [-4.818, 5.447, 18.876], [-5.502, 9.389, 18.892], [-0.049, 2.948, 18.982], [-0.89, 6.715, 18.916], [-7.093, 6.808, 19.681], [1.521, 5.479, 19.653], [-2.457, 4.199, 19.66], [-3.21, 8.026, 19.676], [-6.73, 4.969, 21.272], [1.932, 3.605, 21.15], [-2.097, 2.29, 21.088], [-2.836, 6.053, 21.13]]}, "structure_relaxed_in_r2scan": {"lattice_angstrom": [[3.145, 5.098, 0.0], [-9.436, 5.098, 0.0], [-2.21, 0.202, 38.669]], "species": ["Er", "Er", "Er", "Er", "Ga", "Ga", "Er", "Si", "Si", "Er", "N", "Er", "N", "Er", "N", "N", "N", "N", "N", "Al", "Al", "N", "Al", "Al", "Ga", "N", "N", "N", "Ga", "Ga", "N", "Ga", "N", "Al", "Al", "Al", "N", "N", "N", "Al", "N", "N", "N", "N", "Ga", "Ga", "Ga", "Ga", "Al", "N", "Al", "N", "Al", "N", "Al", "N", "Ga", "N", "Ga", "N", "Ga", "N", "Ga", "N", "Al", "N", "Al", "N", "Al", "N", "Al", "N", "Ga", "N", "Ga", "N", "Ga", "N", "Ga", "N", "Al", "N", "Al", "N", "Al", "N", "Al", "N", "Ga", "N", "Ga", "N", "Ga", "N", "Ga", "N", "Al", "N", "Al", "N", "Al", "N", "Al", "N", "Ga", "N", "Ga", "N", "Ga", "N", "Ga", "N", "Al", "N", "Al", "N", "Al", "N", "Al", "N", "Ga", "N", "Ga", "N", "Ga", "N", "Ga", "N", "Al", "Al", "Al", "Al", "N", "N", "N", "N", "N", "Ga", "N", "Ga", "N", "Ga", "Ga", "N", "Al", "Al", "Al", "N", "N", "N", "N", "Al", "Ga", "N", "N", "Ga", "N", "N", "Er", "Er", "Er", "Er", "Er", "Si", "Si", "Si", "Si", "Si", "Si", "Si", "Si", "Er", "Er", "Er", "Er", "Er", "Er", "Er", "Er", "Si", "Si", "Si", "Si", "Si", "Si", "Si", "Si"], "cartesian_positions_angstrom": [[-2.882, 7.278, -16.969], [-7.025, 5.92, -16.898], [-2.334, 3.14, -16.769], [1.724, 4.589, -16.816], [0.149, 2.278, -15.347], [-4.887, 8.29, -15.272], [-4.765, 5.392, -14.451], [1.399, 5.599, -14.132], [-8.202, 5.33, -14.086], [-7.136, 8.018, -13.33], [-6.727, 5.697, -13.196], [-1.475, 3.728, -13.263], [-3.029, 5.419, -13.178], [-1.704, 7.183, -13.158], [-0.266, 0.232, -13.111], [-0.007, 5.611, -13.107], [-3.045, 8.272, -11.452], [-3.115, 3.176, -11.432], [0.01, 3.247, -11.454], [-6.369, 5.061, -11.41], [-3.214, 5.072, -11.328], [-6.315, 8.292, -11.286], [0.074, 5.15, -11.267], [-6.322, 10.162, -11.253], [-4.672, 7.637, -10.556], [-4.775, 5.669, -10.49], [-1.579, 5.702, -10.463], [-7.894, 5.663, -10.426], [-1.55, 2.551, -10.451], [-7.899, 7.624, -10.414], [1.593, 5.703, -10.361], [-1.544, 7.7, -10.371], [-4.7, 8.283, -8.672], [-4.735, 5.134, -8.64], [-7.866, 5.079, -8.62], [-1.574, 5.114, -8.627], [-1.561, 3.221, -8.634], [1.557, 3.206, -8.61], [-4.702, 3.238, -8.589], [1.573, 5.099, -8.575], [-3.15, 5.689, -7.734], [-6.298, 5.68, -7.722], [-0.008, 5.691, -7.709], [0.005, 0.573, -7.7], [-6.279, 7.642, -7.741], [-3.151, 7.652, -7.719], [-3.129, 2.557, -7.706], [-0.003, 2.537, -7.702], [-3.147, 5.112, -5.906], [-3.142, 3.218, -5.898], [-0.004, 5.108, -5.894], [-0.002, 3.214, -5.898], [-6.291, 5.109, -5.902], [-3.146, 8.31, -5.904], [0.003, 0.001, -5.89], [-6.288, 8.302, -5.914], [-4.718, 2.55, -4.994], [-1.573, 5.681, -4.994], [-1.573, 2.55, -4.994], [1.573, 5.681, -4.994], [-4.718, 7.647, -4.994], [-4.718, 5.681, -4.994], [1.573, 2.55, -4.994], [-7.864, 5.681, -4.994], [-1.573, 5.109, -3.178], [-1.573, 3.217, -3.178], [1.573, 5.109, -3.178], [1.573, 3.217, -3.178], [-4.718, 5.109, -3.178], [-4.718, 3.217, -3.178], [-7.864, 5.109, -3.178], [-4.718, 8.314, -3.178], [-3.145, 2.55, -2.27], [0.0, 5.681, -2.27], [0.0, 2.55, -2.27], [0.0, 0.584, -2.27], [-3.145, 7.647, -2.27], [-3.145, 5.681, -2.27], [-6.291, 7.647, -2.27], [-6.291, 5.681, -2.27], [0.0, 5.109, -0.454], [0.0, 3.217, -0.454], [0.0, 0.012, -0.454], [-6.291, 8.314, -0.454], [-3.145, 5.109, -0.454], [-3.145, 3.217, -0.454], [-6.291, 5.109, -0.454], [-3.145, 8.314, -0.454], [-1.573, 2.55, 0.454], [1.573, 5.681, 0.454], [1.573, 2.55, 0.454], [-7.864, 5.681, 0.454], [-4.718, 2.55, 0.454], [-1.573, 5.681, 0.454], [-4.718, 7.647, 0.454], [-4.718, 5.681, 0.454], [1.573, 5.109, 2.27], [1.573, 3.217, 2.27], [-7.864, 5.109, 2.27], [-4.718, 8.314, 2.27], [-1.573, 5.109, 2.27], [-1.573, 3.217, 2.27], [-4.718, 5.109, 2.27], [-4.718, 3.217, 2.27], [0.0, 2.55, 3.178], [0.0, 0.584, 3.178], [-6.291, 7.647, 3.178], [-6.291, 5.681, 3.178], [-3.145, 2.55, 3.178], [0.0, 5.681, 3.178], [-3.145, 7.647, 3.178], [-3.145, 5.681, 3.178], [0.0, 0.012, 4.994], [-6.291, 8.314, 4.994], [-6.291, 5.109, 4.994], [-3.145, 8.314, 4.994], [0.0, 5.109, 4.994], [0.0, 3.217, 4.994], [-3.145, 5.109, 4.994], [-3.145, 3.217, 4.994], [1.57, 2.559, 5.905], [-7.865, 5.693, 5.89], [-4.72, 7.649, 5.89], [-4.715, 5.686, 5.885], [-1.571, 2.551, 5.909], [1.569, 5.684, 5.911], [-4.714, 2.548, 5.908], [-1.569, 5.684, 5.908], [-4.704, 5.102, 7.684], [-7.872, 5.122, 7.696], [-1.556, 5.112, 7.728], [1.561, 5.116, 7.736], [-4.724, 8.325, 7.7], [-1.567, 3.218, 7.728], [1.566, 3.219, 7.728], [-4.707, 3.21, 7.737], [-6.272, 5.702, 8.559], [-6.288, 7.661, 8.609], [-3.149, 5.692, 8.597], [-3.16, 7.642, 8.601], [0.0, 0.593, 8.618], [-0.009, 2.564, 8.661], [-3.122, 2.546, 8.669], [-0.004, 5.687, 8.675], [-6.29, 5.096, 10.321], [-3.117, 5.114, 10.389], [-6.29, 10.211, 10.427], [-3.279, 8.324, 10.4], [-3.047, 3.246, 10.456], [0.074, 3.251, 10.468], [-6.302, 8.296, 10.469], [0.028, 5.167, 10.544], [-7.858, 7.511, 11.322], [-7.81, 5.612, 11.248], [-4.734, 5.583, 11.392], [-4.782, 7.616, 11.412], [1.632, 5.664, 11.416], [-1.656, 5.628, 11.457], [-4.72, 2.765, 11.633], [-1.403, 2.761, 11.961], [2.029, 4.448, 13.265], [-6.788, 5.338, 13.31], [-3.113, 5.716, 13.379], [-5.072, 7.872, 13.97], [0.358, 1.476, 14.393], [-4.419, 3.44, 14.414], [-0.517, 4.69, 14.456], [-5.515, 9.558, 15.655], [-4.893, 5.247, 15.923], [-0.982, 6.621, 15.817], [-0.021, 3.052, 16.088], [-7.013, 6.958, 16.466], [-3.325, 7.939, 16.492], [1.503, 5.583, 16.539], [-2.492, 4.112, 16.548], [-4.814, 5.446, 18.774], [-5.53, 9.384, 18.744], [-0.084, 2.935, 18.855], [-0.913, 6.706, 18.767], [-7.126, 6.762, 19.479], [1.495, 5.479, 19.474], [-2.464, 4.191, 19.502], [-3.238, 8.004, 19.486], [-6.758, 4.955, 21.164], [1.918, 3.593, 20.93], [-2.128, 2.278, 20.913], [-2.856, 6.041, 21.007]]}}], "notes_on_the_results": {"notes": ["in 1 of its 2 cells the two crystals have mixed, so the interface isn't abrupt: the barrier there is that of the mixed layer found, and not of the contact's own crystal and face, and the interface energy includes the heat of that reaction, as far as this thin cell and short search let it go", "the search could add or remove atoms at the chemical potentials given, as if from a reservoir, and the interface energy includes what that gained; had the two crystals been their only source, with pure elements left over or the alloy's proportions shifted, the same cells would give 1.05 J/m², or less if those elements reacted in turn"]}, "run_times": ["structure search with the learned potential PET-MAD, 2 runs (187 to 188 atoms): 700 to 723 s each on 16 vCPUs (AMD EPYC).", "r²SCAN relaxation of a contact's cell in our DFT code, 2 runs (187 to 188 atoms): 164 to 391 s each on 16 vCPUs (AMD EPYC, Intel Xeon).", "r²SCAN single point of a contact's cell in our DFT code, 2 runs (187 to 188 atoms): 113 to 125 s each on 32 vCPUs (Intel Xeon).", "r²SCAN single point of the bulk semiconductor in our DFT code (4 atoms): 4 s on 16 vCPUs (AMD EPYC).", "r²SCAN single points of the bulk references in our DFT code, 2 runs (4 atoms): 5 to 8 s each on 8 vCPUs (AMD EPYC, Intel Xeon).", "r²SCAN single points of the bulk references in our DFT code, 5 runs (1 to 4 atoms): 4 to 7 s each on 16 vCPUs (AMD EPYC, Intel Xeon)."]}